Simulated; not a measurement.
{"material": "amorphous Ta₃₇Hf₃₆Sc₂₇ oxide", "nominal_atomic_percent": {"Hf": 11.8, "O": 67.21, "Sc": 8.85, "Ta": 12.13}, "how_its_cells_were_made": "The learned potential PET-MAD-S 1.6 cooled 6 melts of about 102 atoms (starting temperature 4400 to 4500 K) at 96 to 99 K/ps, with its pressure corrected to DFT's, to 45% of their starting temperature, and then to 300 K in a few ps. VASP, in r²SCAN+rVV10 without spin, then relaxed each glass's atoms and volume at 0 K. Springs kept the hot anions from pairing. So fast a quench leaves more disorder than a real glass has, and the composition may really crystallise or unmix.", "cell": "Number 6 of 6. One cell's values scatter about the glass's.", "atoms_in_the_cell": {"Hf": 12, "O": 70, "Sc": 9, "Ta": 13}, "structure": {"method": "A learned potential's quench, last relaxed in r²SCAN+rVV10 by our DFT code.", "cubic_cell_side_angstrom": 10.999, "positions_angstrom": {"Hf": [[0.12, 4.3, 6.65], [5.63, 6.35, 5.14], [10.91, 9.15, 3.95], [7.64, 6.96, 10.73], [5.89, 4.06, 10.57], [7.89, 4.24, 2.17], [3.59, 1.72, 0.41], [5.07, 1.8, 8.26], [2.11, 6.64, 5.85], [8.02, 3.94, 7.87], [3.29, 2.99, 5.77], [6.51, 2.82, 4.83]], "O": [[0.4, 2.53, 7.52], [6.49, 0.55, 8.01], [3.85, 1.77, 2.39], [2.37, 1.24, 6.01], [7.58, 3.24, 0.46], [4.89, 4.21, 4.75], [6.65, 5.26, 6.73], [9.32, 0.74, 5.24], [10.4, 10.89, 3.02], [0.31, 5.72, 5.02], [4.16, 10.15, 4.58], [8.57, 2.22, 8.75], [10.56, 8.41, 8.13], [0.88, 10.24, 5.29], [0.12, 3.07, 5.06], [0.63, 2.55, 2.28], [6.65, 0.98, 4.12], [5.32, 2.08, 10.39], [7.42, 5.6, 4.13], [6.08, 8.01, 4.13], [6.1, 3.48, 8.55], [7.75, 2.65, 6.36], [1.73, 10.13, 8.52], [0.86, 6.56, 10.26], [4.07, 6.01, 7.1], [9.53, 7.83, 4.69], [1.27, 6.22, 7.79], [9.69, 5.07, 2.97], [5.44, 9.75, 9.74], [6.99, 10.06, 5.98], [10.88, 8.26, 2.12], [1.56, 7.86, 4.18], [6.07, 3.49, 2.74], [8.29, 2.83, 3.66], [3.68, 6.7, 4.6], [3.95, 10.66, 0.41], [3.16, 8.47, 1.92], [9.96, 4.66, 8.54], [7.36, 0.16, 0.29], [1.61, 1.63, 10.97], [4.65, 5.48, 9.56], [1.43, 5.79, 2.18], [6.81, 5.55, 0.97], [9.18, 5.0, 6.23], [9.25, 1.46, 1.71], [9.58, 5.97, 0.24], [5.47, 10.3, 2.39], [5.05, 2.09, 6.16], [10.29, 0.34, 10.59], [10.35, 0.22, 7.66], [6.67, 7.68, 9.08], [10.25, 3.18, 10.94], [7.92, 10.04, 3.32], [1.52, 4.02, 9.62], [5.84, 7.67, 6.74], [3.39, 1.0, 9.28], [3.33, 3.08, 7.93], [7.32, 5.35, 9.37], [1.62, 10.88, 2.01], [4.2, 5.7, 2.42], [9.13, 8.41, 10.66], [6.65, 8.29, 0.81], [0.57, 9.03, 10.37], [2.21, 8.32, 6.87], [3.07, 8.15, 9.58], [2.14, 4.57, 6.35], [4.25, 10.09, 7.62], [4.07, 3.76, 0.73], [2.64, 3.67, 3.85], [8.32, 10.02, 8.61]], "Sc": [[0.25, 1.15, 5.92], [8.61, 1.67, 10.71], [0.66, 4.16, 3.38], [3.45, 10.42, 2.6], [2.8, 10.21, 6.1], [8.29, 0.75, 7.17], [1.64, 2.04, 8.95], [2.95, 4.99, 8.47], [6.36, 9.46, 7.86]], "Ta": [[8.63, 0.83, 3.47], [6.21, 9.87, 4.29], [5.79, 6.25, 8.12], [9.27, 5.99, 4.6], [1.35, 8.0, 8.66], [6.01, 10.0, 0.58], [10.81, 4.71, 10.17], [3.52, 10.0, 9.38], [10.7, 7.68, 0.4], [0.24, 1.0, 1.39], [4.19, 3.82, 2.69], [2.76, 6.95, 2.8], [10.09, 10.05, 9.09]]}}, "density": {"method": "The volume that VASP's r²SCAN+rVV10 gave after the learned potential's quench.", "known_error": "It was 4% from the measured density (root mean square) in 45 oxide glasses and dense films.", "g_per_cm3": 7.51}, "thermal_conductivity": {"method": "Calculated by the harmonic theory of Allen and Feldman, in r²SCAN+rVV10 without spin, by our plane-wave PAW DFT code. That relaxed the cell's atoms again at its volume, to 0.003 eV/Å, and found its force constants by perturbation theory, at 500 eV and Γ. They were interpolated to 4×4×4 wavevectors, with the long-ranged forces of the Born charges. A mode's diffusivity sums its couplings to the others by the heat flux, and we gave that sum's delta function a Gaussian's standard deviation of 1.1 meV, which is four spacings of the lower half of the modes. The modes have Bose–Einstein statistics, and the structure is frozen at every temperature. Anharmonicity, the long free paths of sound waves, any electrons' heat and a film's interfaces are left out.", "known_error": "It usually reads low, and it failed its check on films. For about 55 bulk oxide glasses at room temperature, it gave a median 0.8 of the measured value, and 0.65 to 1.1 for eight in ten. About a quarter of those were measured as diffusivities, which we multiplied by our own heat capacities. For 19 oxide and nitride films the median was 0.8 too, but that range was 0.5 to 1.6, and it predicted the changes between one laboratory's films no better than assuming none. In–Zn and In–Ga–Zn oxides read 0.45 to 0.75, and no oxide of Hf or Zr could be checked. Other temperatures are nearly unchecked, and the cold values can be much lower still, as Si₃N₄'s was at 100 K.", "at_300_k_w_per_m_k": 0.783, "along_x_y_and_z_at_300_k_w_per_m_k": [0.796, 0.79, 0.762], "by_temperature_w_per_m_k": {"100 K": 0.376, "150 K": 0.524, "200 K": 0.637, "250 K": 0.721, "300 K": 0.783, "400 K": 0.862, "500 K": 0.907, "600 K": 0.934}}, "dielectric_response": {"method": "Perturbation theory in r²SCAN+rVV10 by our DFT code, on a shifted 2×2×2 mesh, with the ions' part from the harmonic modes at Γ. One soft mode can dominate that part in a cell.", "known_error": "These weren't themselves checked against measurements. In 356 oxide cells both constants were a median 2% above those of a method in VASP, whose static constant erred by about 25% against measured oxides. That one was 1.6 to 1.8 times too high for five of nine films with much La or Zr, and only 0.4 to 0.6 of the four highest measured constants, those of Nb₂O₅, SrTa₂O₆, LaLuO₃ and a bismuth borate.", "electronic_dielectric_constant": 4.28, "static_dielectric_constant": 16.6, "mean_born_charges_e": {"Hf": 5.0, "O": -2.41, "Sc": 4.06, "Ta": 5.55}}, "run_times": ["r²SCAN+rVV10 relaxation, perturbation theory with a field and Allen–Feldman sums in our DFT code (104 atoms): 855 s on 16 vCPUs (AMD EPYC)."]}